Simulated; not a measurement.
{"formula": "Ca3La2UP6", "space_group": "C2/m", "property": "effective masses", "method": {"name": "r²SCAN+rVV10 without spin–orbit coupling or phonons, as the bare bands' conductivity masses, averaged over each edge's carriers at 300 K", "program": "The DFT code and BoltzTraP2 26.3.1"}, "notes": ["A carrier's mass is the harmonic mean over directions.", "The distance to the next band is the least at one k-point, among the states within 0.1 eV of the edge.", "In reality an actinide's 5f bands are much changed by spin–orbit coupling and by correlation, which are left out, so the figures for any edge that is made of them are only a rough guide.", "Coordinates of k are in the reciprocal axes of the conventional cell."], "caution": "Some of these results are doubtful; see the notes after them.", "values": {"electron_mass_mₑ": 7.9, "electron_masses_by_direction_mₑ": {"along b": 7.2, "along c": 7.5, "normal to the bc plane": 9.2}, "electron_density_of_states_mass_mₑ": 9.2, "effective_density_of_conduction_states_at_300_K_per_cm3": 7e+20, "conduction_bottom_at": "zone-boundary point k = (0, 1, 0.5)", "distance_to_the_next_conduction_band_eV": 0.12, "hole_mass_mₑ": 1.1, "hole_masses_by_direction_mₑ": {"at 5° from the normal to the bc plane": 0.81, "along b": 1.3, "at 5° from c": 1.6}, "hole_density_of_states_mass_mₑ": 1.8, "effective_density_of_valence_states_at_300_K_per_cm3": 6.1e+19, "valence_top_at": "zone-boundary point k = (0, 1, 0.5)", "distance_to_the_next_valence_band_eV": 0.22}, "structure": {"cell": {"a": 7.234, "b": 12.512, "c": 7.079, "beta": 110.09}, "sites": [["Ca", "2a", 0, 0, 0], ["Ca", "4g", 0, 0.3302, 0], ["La", "4h", 0, 0.1664, 0.5], ["U", "2d", 0, 0.5, 0.5], ["P", "4i", 0.2739, 0, 0.7311], ["P", "8j", 0.2321, 0.3466, 0.7368]], "relaxed_in": "r²SCAN+rVV10", "starting_structure": "a calculated one from the Alexandria database"}, "ground_state": {"method": "r²SCAN+rVV10", "program": "dft", "energy_above_hull_meV_per_atom": 51, "magnetic_order": "none"}, "notes_on_the_results": {"notes": ["HSE06 puts the conduction bottom at zone-boundary point k = (0, 1, 0), so the electrons' masses may differ from these.", "The remaining notes are on the crystal's structure and ground state.", "At its size, the gap in r²SCAN+rVV10 is typically 20 to 40% too narrow, by our tests, and can be under half the real one."], "on_the_method": {"known_error": "We have no test on bands as narrow as its electrons', whose masses depend strongly on the functional, and whose real carriers often hop as small polarons."}}, "run_times": {"this_property": ["r²SCAN+rVV10 single point with band energies, 5 runs (12 atoms, 100 k-points): from 9 s (bands at 260 k-points) to 17 s (bands at 320 k-points) on 16 vCPUs (AMD EPYC), summing to 70 s.", "BoltzTraP2, band interpolation and Boltzmann transport (12 atoms, 9 bands, 573 irreducible k-points): 8 s on 4 vCPUs (AMD EPYC).", "Together these used 19 vCPU-minutes."]}}